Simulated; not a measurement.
{"formula": "Li3Pu3TaS8", "space_group": "R-3m", "property": "plasma frequency and Fermi velocity", "method": {"name": "r²SCAN", "program": "The DFT code and BoltzTraP2 26.3.1", "known_error": "In our tests on 28 metals, its plasma frequencies missed the measured ones by 13% in the median and were mostly too high, most of all in the magnets Fe and FeSn, at 1.7 and 2.6 times the measured."}, "notes": ["BoltzTraP2 interpolated the bands from 1313 irreducible k-points. The sums over the Fermi surface are at 300 K, without spin–orbit coupling. The plasma frequency is Drude's, unscreened. All electrons are taken to have one mean free path λ, which isn't calculated. Correlations that make electrons heavier are left out.", "In reality an actinide's 5f bands are much changed by spin–orbit coupling and by correlation, which are left out, so these figures are only a rough guide wherever those bands reach the Fermi level.", "These are the figures of the magnetic order that is given, and can change much with that order.", "The remaining notes are on the crystal's structure and ground state.", "A partly filled 5f shell has several states in r²SCAN, and a calculation can end in one that is up to 0.1 eV per atom above the lowest, with another gap and another ranking of the magnetic orders.", "r²SCAN puts the filled 5f levels of plutonium too high and the empty ones too low, which can close a gap, and then makes its magnetic order unreliable.", "r²SCAN can give a metal moments that are too large, or that the real one lacks, and can choose the wrong order."], "caution": "The crystal's structure or ground state is in some doubt; see the notes after the results.", "values": {"plasma_frequency_eV": 1.15, "rms_fermi_velocity_1e5_m_per_s": 1.52, "resistivity_times_mean_free_path_1e-16_ohm_m2": 72.2, "lowest_plasma_frequency_eV": 0.49, "highest_plasma_frequency_eV": 1.37, "resistivity_times_mean_free_path_along_best_axis_1e-16_ohm_m2": 51.4, "resistivity_times_mean_free_path_along_worst_axis_1e-16_ohm_m2": 382, "spin_polarisation_of_current_percent": 100}, "structure": {"cell": {"a": 7.865, "c": 18.339}, "sites": [["Li", "9d", 0.5, 0, 0.5], ["Pu", "9e", 0.5, 0, 0], ["Ta", "3a", 0, 0, 0], ["S", "6c", 0, 0, 0.2467], ["S", "18h", 0.1495, 0.8505, 0.0787]], "relaxed_in": "r²SCAN", "starting_structure": "a calculated one from the Alexandria database"}, "ground_state": {"method": "r²SCAN", "program": "dft", "energy_above_hull_meV_per_atom": 62, "magnetic_order": "ferromagnetic", "kind_of_order_is_decided_in_this_method": false}, "notes_on_the_results": {"notes": ["The plasma frequency is 1.37 eV in the ab plane and 0.49 along c, with a root mean square of 1.15.", "The resistivity times λ is 51.4 × 10⁻¹⁶ Ω m² in the ab plane and 382 along c, with a harmonic mean of 72.2.", "The mean plasma frequency is 1.15 eV for the majority spin and 0.00 eV for the minority spin, which add in squares. In these sums the two spins have 0.48 and 0.00 states per eV and atom. With one relaxation time, the current's spin polarisation is 100%, in favour of the majority spin.", "The remaining notes are on the crystal's structure and ground state.", "The ground state's moments on plutonium are the spins alone, without the orbital moments that spin–orbit coupling brings. The real moments on plutonium, and their order, may be quite different, or they may vanish.", "The magnetic order is undecided, since the lowest states are too close to rank with confidence.", "The Ta ions lie on a symmetry axis and, by a rough count from the net moment, may have their d level partly filled. Uniform strains that split it led to no clearly lower state, but no run started from a Jahn–Teller distortion that alternates from ion to ion. So r²SCAN could have missed a gap that needs such a distortion, or an order of the orbitals or charges.", "Spin–orbit coupling takes the ground state's density of states at the Fermi level from 0.48 to 0.35 per eV per atom."]}, "run_times": {"this_property": ["r²SCAN single point with band energies, 12 runs (15 atoms, 400 k-points, spin-polarised): from 52 s (bands at 85 k-points) to 3.9 min (bands at 438 k-points) on 16 vCPUs, summing to 26 min.", "BoltzTraP2, band interpolation and Boltzmann transport, 5 runs (15 atoms, 12 bands): from 5 s (32 irreducible k-points) to 21 s (1,313 irreducible k-points) on 4 vCPUs (AMD EPYC), summing to 44 s.", "Together these used 7.1 vCPU-hours."]}}